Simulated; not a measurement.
{"formula": "Tl2Zn3Cl8", "space_group": "C2/m", "property": "relaxed structure and formation energy", "method": {"name": "r²SCAN+rVV10", "program": "our DFT code"}, "notes": ["The values with spin–orbit coupling rest on a further run, with no atom moved. All the others leave it out. In our tests on six compounds, our DFT code and VASP differed by 0.01 eV per atom on average in the coupling's effect on the formation energy.", "The hull is built from a list of measured and predicted phases of these elements, in the same method. Most of those were relaxed by a learned potential and then loosely by DFT, which in a few left the potential's cell as it was.", "Without spin–orbit coupling, which lowers free atoms of Tl, Pb, Bi and Po, the cohesive energy is too high.", "A label such as Zn1 counts that element's sites, in the structure's order.", "The formation energy is relative to hcp Tl, hcp Zn and Cl₂ molecules.", "Our list of phases has no other structure of this formula, so none was compared.", "Without spin–orbit coupling, the gap in r²SCAN+rVV10 of a halide of Tl or Pb is typically about 10% too narrow.", "With spin–orbit coupling a gap in r²SCAN+rVV10 is usually too narrow, so it needn't be nearer the real one than the gap without."], "values": {"formation_energy_eV_per_atom": -1.321, "energy_above_hull_meV_per_atom": 55, "cohesive_energy_eV_per_atom": 2.88, "band_gap_eV": 4.36, "gap_is_direct": true, "least_direct_gap_eV": 4.36, "density_g_per_cm3": 4.11, "volume_Å3_per_atom": 27.59, "magnetic_order": "none", "formation_energy_with_spin_orbit_eV_per_atom": -1.292, "band_gap_with_spin_orbit_eV": 4.05, "least_direct_gap_with_spin_orbit_eV": 4.06, "dimensions_of_bonding": 3, "is_polar": false, "nearest_neighbours_Å": {"Zn–Cl": 2.22, "Tl–Cl": 3.09}, "neighbours": {"Tl": "7 Cl at 3.09 to 3.59 Å [1 more Cl at 3.82 Å]", "Zn1": "6 Cl (2 at 2.23 and 4 at 2.64 Å, the nearest two 180° apart) [ZnCl₆ octahedron, uneven bonds, angles 86 to 94°]", "Zn2": "4 Cl (2 at 2.22 and 2 at 2.35 Å) [ZnCl₄ tetrahedron, angles 93 to 129°]", "Cl1": "1 Zn at 2.23 Å and 1 Tl at 3.09 Å (Zn–Cl–Tl 163°)", "Cl2": "2 Zn at 2.35 Å (87° apart) and 2 Tl at 3.31 and 3.59 Å", "Cl3": "2 Zn at 2.22 and 2.64 Å (115° apart) and 2 Tl at 3.15 and 3.28 Å"}, "shortest_distances_of_other_pairs_Å": {"Zn–Zn": 3.23}, "lowest_mixture_of_other_formulas": [{"formula": "Tl2ZnCl4", "space_group": "P2_1/m", "share_of_atoms": 0.538, "formation_energy_eV_per_atom": -1.335, "structure_is_by_analogy": true}, {"formula": "ZnCl2", "space_group": "P4_2/nmc", "share_of_atoms": 0.462, "formation_energy_eV_per_atom": -1.424, "structure_is_from": "the Materials Project"}], "energy_above_that_mixture_meV_per_atom": 55}, "structure": {"cell": {"a": 14.921, "b": 8.967, "c": 5.857, "beta": 113.73}, "sites": [["Tl", "4i", 0.2648, 0, 0.6169], ["Zn", "2a", 0, 0, 0], ["Zn", "4h", 0, 0.32, 0.5], ["Cl", "4i", 0.1311, 0, 0.9065], ["Cl", "4i", 0.3985, 0, 0.2261], ["Cl", "8j", 0.0894, 0.2144, 0.3202]], "relaxed_in": "r²SCAN+rVV10", "before_relaxation": {"source": "a calculated one from the Alexandria database", "space_group": "C2/m", "cell": {"a": 14.916, "b": 9.275, "c": 6.287, "beta": 112.92}, "sites": [["Tl", "4i", 0.2602, 0, 0.647], ["Zn", "2a", 0, 0, 0], ["Zn", "4h", 0, 0.3247, 0.5], ["Cl", "4i", 0.1349, 0, 0.9383], ["Cl", "4i", 0.4002, 0, 0.2424], ["Cl", "8j", 0.0916, 0.2145, 0.337]]}}, "notes_on_the_results": {"notes": ["DFT reaches this structure both by itself and after a learned potential has taken the relaxation's first steps. No distortion of lower symmetry was looked for, except any that an order of spins or orbitals brings, so the crystal may be unstable against one.", "Through its 7 Cl, Tl shares edges with 2 Tl and 3 Zn, and corners with 2 Tl and 7 Zn. Through its 6 Cl, Zn1 shares edges with 2 Tl, and corners with 6 Tl and 4 Zn (Zn–Cl–Zn 115°). Through its 4 Cl, Zn2 shares edges with 2 Tl and 1 Zn, and corners with 4 Tl and 2 Zn (Zn–Cl–Zn 115°).", "No moments survive from a start with parallel spins.", "The band gap is direct, at the zone-boundary point k = (1, 0, 0). The valence bands are as high at a point near k = (0.95, 0, −0.17), to within 0.01 eV. Here k is in the reciprocal axes of the conventional cell."], "on_the_method": {"known_error": "On compounds with a large volume per atom in our tests, it missed measured formation enthalpies by 0.06 eV per atom and volumes by 1.7% on average. Its competing phases and elements may have used any of our builds. Put on one zero, their energies agreed within 0.13 meV per atom in nine of ten, but about one magnetic run in fifty ended in another state."}}, "run_times": {"relaxation_and_ground_state": ["The learned potential PET-MAD, first guess at the structure, which DFT may not use (13 atoms): 10 s on 4 vCPUs (AMD EPYC).", "Our DFT code, r²SCAN+rVV10 single point, 3 runs (13 atoms, 24 k-points): from 12 s to 23 s (spin-polarised) on 4 vCPUs (Intel Xeon), summing to 57 s.", "Our DFT code, r²SCAN+rVV10 relaxation, 4 runs (13 atoms): from 7 s (24 k-points, 3 steps) to 15 s (135 k-points, 2 steps) on 16 vCPUs (Intel Xeon), summing to 45 s.", "Our DFT code, r²SCAN+rVV10 single point with band energies, 2 runs (13 atoms, 24 k-points): 12 s (bands at 78 k-points) and 12 s (bands at 45 k-points) on 16 vCPUs (Intel Xeon).", "Our DFT code, r²SCAN+rVV10 single point with band energies (13 atoms, 24 k-points, bands at 15 k-points): 18 s on 4 vCPUs (Intel Xeon).", "Our DFT code, r²SCAN+rVV10+SOC single point with band energies, 2 runs (13 atoms, 24 k-points): 9 s (bands at 12 k-points) and 14 s (with a search for the band edges over many further k-points) on 16 vCPUs (Intel Xeon).", "Together these used 30 vCPU-minutes."]}}